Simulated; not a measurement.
{"formula": "CaGa4O7", "space_group": "C2/c", "property": "point defect", "of": {"defect": "Ni on Ga's site", "site_is_one_of": [["Ga", "8f", 0.121, 0.4365, 0.7447], ["Ga", "8f", 0.16, 0.0852, 0.8134]]}, "method": {"name": "r²SCAN supercell at one k-point, searched from several starting structures in PBEsol, corrected for its size, and set against HSE06's band edges", "program": "VASP 6.6.1, with our DFT code for the band edges and the permittivity, and pydefect 0.10.1 for the correction", "known_error": "Twenty-nine levels of Ti to Cu, nearly all in tetrahedral semiconductors, were 0.2 eV from measured ones on average, but both in gaps of over 3.5 eV were 0.8 too high; formation energies were 0.5 eV off for Schottky and Frenkel pairs, nearly all in halides, and a like calculation of neutral oxygen vacancies was 0.8 eV off."}, "notes": ["Charges from +3 to −3 were calculated, in a supercell of 96 atoms whose images lie 10.7 Å apart. There, at one mean-value k-point, away from Γ, VASP relaxed 30 defect structures with PBEsol, and then, with r²SCAN, the best at each charge that the defect held. A relaxation stops, often at its first step in the second functional, once it is predicted to gain under 4 meV more in the first or 8 meV in the second, and that gain is counted. One that runs out of steps may have up to 50 meV left. The size correction (after Kumagai and Oba) uses a static permittivity of 7.0 to 15.1 by axis.", "Only the nearest neighbours are listed, so longer bonds may be left out.", "The remaining notes are on the crystal's structure and ground state.", "The gap in r²SCAN is typically 20 to 30% too narrow, by our tests."], "caution": "Some of these results are doubtful; see the notes after them.", "values": {"stable_charges": null, "transition_levels": null, "formation_energy_with_fermi_level_at_valence_band_top_eV": null, "formation_energy_with_fermi_level_in_mid_gap_eV": null}, "structure": {"cell": {"a": 13.113, "b": 9.119, "c": 5.617, "beta": 104.78}, "sites": [["Ca", "4e", 0, 0.2066, 0.25], ["Ga", "8f", 0.121, 0.4365, 0.7447], ["Ga", "8f", 0.16, 0.0852, 0.8134], ["O", "4e", 0, 0.464, 0.25], ["O", "8f", 0.1136, 0.25, 0.6355], ["O", "8f", 0.1141, 0.0659, 0.0935], ["O", "8f", 0.1929, 0.4384, 0.0801]], "relaxed_in": "r²SCAN", "starting_structure": "a measured one from the Crystallography Open Database"}, "ground_state": {"method": "r²SCAN", "program": "our DFT code", "energy_above_hull_meV_per_atom": 0, "magnetic_order": "none"}, "notes_on_the_results": {"notes": ["The band edges are HSE06's, by our DFT code, 4.5 eV apart. Aligned by the mean electrostatic potential, HSE06's valence-band top lies 0.79 eV below r²SCAN's, and its conduction-band bottom 0.38 eV above r²SCAN's, whose gap is 3.30 eV with the supercell's settings. Unless it is said below, a deep level stays put while those edges move, so its depth changes by that edge's shift.", "The defect's levels aren't settled, since at a charge of +3, −2 and −3 the whole cell rearranged. Started from the same rearrangement, the perfect supercell gains nothing that matters in PBEsol, so the rearrangement is the defect's own, and reaches too far for this cell.", "The study goes on without counting those runs of the defect, so none of the numbers below is settled. That leaves no calculated state at a charge of +3, −2 and −3, though one there may be stable. It may lie far lower, so any formation energy below may be far too high, and any charge beyond those that were calculated is a guess. As the Fermi level rises through the gap, the defect's charge goes from +1 to 0, then −1. (+1/0) lies 0.75 eV above the valence-band top and 3.73 eV below the conduction-band bottom. (0/−1) lies 2.90 eV above the valence-band top and 1.57 eV below the conduction-band bottom.", "At a charge of −1, with two unpaired electrons and 87% of the atoms' spin on one Ni, it has 4 O at 1.89 to 1.97 Å, where Ga had 4 O at 1.82 to 1.88 Å. At a charge of 0, with three unpaired electrons and 69% of the atoms' spin on one Ni, it has 4 O at 1.81 to 1.88 Å, where Ga had 4 O at 1.82 to 1.88 Å. At a charge of +1, with four unpaired electrons and 55% of the atoms' spin on one Ni, it has 4 O at 1.78 to 1.85 Å, where Ga had 4 O at 1.82 to 1.88 Å.", "Formation energy, not settled: 1.40 eV with the Fermi level in mid-gap (0.65 eV at the valence-band top and −0.17 eV at the conduction-band bottom), under the conditions of growth that favour the defect most, with chemical potentials, counted from the elements at 0 K, of −1.50 eV for Ni and −3.58 eV for Ga, in equilibrium with O₂ gas at 1000 K and 1 bar, solid CaGa₂O₄ from the Materials Project and solid NiGa₂O₄ from OQMD. Where the energy is below zero, the defect would form until it had moved the Fermi level.", "At a charge of −1 the defect can capture a hole from the valence-band top, which frees 2.90 eV. Its luminescence isn't settled, since its levels aren't, so these numbers are only for information. The atoms then move, by 3.8 amu^½ Å in mass-weighted distance, and give 1.05 eV to phonons, so the emission peaks at 1.86 eV. Of that relaxation, 0.37 eV is the correction for the cell's size, mostly for the ions' polarisation beyond it. The motion and its forces are only those within the cell. By the forces that set off that motion, the phonons' mean energy is 66 meV, and so the Huang–Rhys factor is 16. That makes the band 0.62 eV wide at half its height in the cold, and 0.67 eV at 300 K. The two states' parabolas cross 0.83 eV up, which is the classical barrier to capture without light. Any error in HSE06's gap passes into these energies.", "At a charge of +3, +2, −2 and −3 at least one starting structure didn't settle, or rearranged the whole cell, and is left out. It didn't settle on every site, so a lower one may have been missed. Where Ni has a partly filled d or f shell, its levels are less sure, since r²SCAN misplaces such a shell. The spin isn't settled, since with two unpaired electrons the charge of +1 lies only about 0.03 eV higher than with four.", "These further numbers aren't settled. States at a charge of +3 and −3 aren't counted, since the whole cell rearranged. A state at a charge of −2 isn't counted, since the whole cell rearranged, and some of the charge is in a band. If they are counted, then by r²SCAN's own states, at +3, +2, +1, 0, −1, −2 and −3, the uncounted state at a charge of +3 misses being stable by 0.39 eV, the uncounted state at a charge of −2 misses being stable by 0.94 eV and the uncounted state at a charge of −3 misses being stable by 2.02 eV. A carrier in a wide orbital is counted from its band edge there, and moves with it from r²SCAN to HSE06. The energy of so spread an electron depends on the cell. At its one k-point, the perfect crystal's lowest empty level lies 0.54 eV above the conduction-band bottom."]}, "run_times": {"this_property": ["Our DFT code, r²SCAN single point (24 atoms, 32 k-points): 11 s on 4 vCPUs (Intel Xeon 6975P-C).", "Our DFT code, HSE06 single point with band energies (24 atoms, 24 k-points, bands at 1 k-point): 82 s on 16 vCPUs (AMD EPYC).", "Our DFT code, r²SCAN single point with band energies (24 atoms, 60 k-points, bands at 4 k-points): 18 s on 4 vCPUs (Intel Xeon 6975P-C).", "Our DFT code, r²SCAN DFPT Γ-point phonons, permittivity and Born charges with their ground state (24 atoms, 32 k-points, further k-points of its own for the field's response): 77 s on 16 vCPUs (AMD EPYC).", "pydefect, finite-size charge corrections, 34 runs: 2 to 3 s each on 4 vCPUs (AMD EPYC), summing to 87 s.", "Its runs, timed or not, include those on the perfect crystal, and any on an element, but not those behind its hull of competing phases."]}}